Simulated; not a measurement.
{"formula": "La2CoO5", "space_group": "Pnma", "property": "altermagnetism and spin splitting", "method": {"name": "r²SCAN+U (U = 2.3 eV on Co)", "program": "dft", "known_error": "Its classing of a given order agreed with a second analysis for all 137 antiferromagnets in our tests, so it is as sure as the calculated order and structure."}, "notes": ["These values belong to the calculated collinear order, which may well not be the real one, and another order would have others.", "The remaining notes are on the crystal's structure and ground state.", "r²SCAN+U can choose the wrong magnetic order, or give one to a crystal that really has none."], "caution": "The crystal's structure or ground state is in some doubt; see the notes after the results.", "values": {"is_altermagnet": false, "largest_spin_moment_within_a_sphere_μB": 2.35, "best_other_order_less_best_altermagnet_meV_per_magnetic_atom": -17}, "structure": {"cell": {"a": 10.848, "b": 4.001, "c": 11.092}, "sites": [["La", "4c", 0.0726, 0.25, 0.2135], ["La", "4c", 0.1376, 0.25, 0.5653], ["Co", "4c", 0.2121, 0.25, 0.8661], ["O", "4c", 0.0554, 0.25, 0.7972], ["O", "4c", 0.2118, 0.25, 0.0241], ["O", "4c", 0.2521, 0.25, 0.3676], ["O", "4c", 0.2975, 0.25, 0.7269], ["O", "4c", 0.4814, 0.25, 0.0949]], "relaxed_in": "r²SCAN+U (U = 2.3 eV on Co)", "starting_structure": "a guess, made by putting other elements into a known structure and scaling its cell"}, "ground_state": {"method": "r²SCAN+U", "program": "dft", "energy_above_hull_meV_per_atom": 94, "magnetic_order": "antiferromagnetic", "kind_of_order_is_decided_in_this_method": false}, "notes_on_the_results": {"notes": ["In the calculated order, spins are parallel out to 4.00 Å, and opposed in all of the Co–Co pairs at 5.83 Å and in all at 5.95 Å. The real crystal's pattern can be another.", "It isn't an altermagnet, since an inversion takes one spin's atoms to the other's, which makes the two spins' bands the same at every k-point. Of the orders that were searched, the best altermagnet lies 17 meV per Co higher. That compares the best order of each sort on the structure and k-points of the search's rougher runs, and so leaves out what each gains by relaxing.", "The remaining notes are on the crystal's structure and ground state.", "The magnetic order is undecided, since the lowest states are too close to rank with confidence.", "The crystal comes out as a metal with its U, which suits insulators: a U favours moments, and an order of charges or orbitals that would open a gap can be missed."]}}